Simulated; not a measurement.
{"formula": "TaMn2B4", "space_group": "Immm", "property": "optical response and colour of a metal", "method": {"name": "r²SCAN", "program": "dft", "known_error": "In our tests on 21 metals, its reflectance near 633 nm missed the measured one by 4 percentage points in the median, but by 19 to 28 in copper, TiN and AuAl₂, and in an earlier test by 38 in VN."}, "notes": ["The spectrum is that of independent particles, without local fields or spin–orbit coupling. The free electrons' damping isn't calculated, but taken as 0.1 eV. The transitions between bands are smeared by 0.1 eV, and their lifetimes, which would smooth peaks and dips, are left out.", "A reflectance is a flat surface's at normal incidence, and the colour is that of its mirror reflection in daylight. They and ε are means over polarisations. The film is free-standing and has that mean ε, and the sunlight is AM1.5G. The sphere is far smaller than the wavelength, and a value for a range is a mean over photon energy.", "These are the figures of the magnetic order that is given, and can change much with that order. The plasma energy and colour can be far off if the moments are false.", "The lowest plasmon is taken as the first energy at which ε₁ rises through zero with an ε₂ under 2, or under 5 if that zero is sharp. The strongest peak of energy loss can lie far higher. Over 8 eV ε₁ often grazes zero, so the plasmon can be many eV wide, and another zero could have counted. Its energy hasn't been tested against measurement.", "The remaining notes are on the crystal's structure and ground state.", "r²SCAN can give a metal moments that are too large, or that the real one lacks, and can choose the wrong order."], "values": {"unscreened_plasma_energy_of_free_electrons_eV": 3.96, "least_unscreened_plasma_energy_over_polarisations_eV": 3.74, "polarisation_of_plasmon_and_onset": "along a", "lowest_plasmon_eV": 23.39, "interband_onset_eV": null, "reflectance_percent": {"450 nm": 49, "550 nm": 54, "633 nm": 56, "650 nm": 56}, "permittivity_at_633_nm": {"ε1": 1.8, "ε2": 25}, "interband_ε2": {"0.5 eV": 39, "0.75 eV": 35, "1 eV": 34, "1.25 eV": 32, "1.5 eV": 29, "2 eV": 24, "3 eV": 14, "5 eV": 10}, "colour_CIELAB": {"L*": 79, "a*": 0, "b*": 5, "C*": 5}, "sunlight_absorbed_by_an_opaque_piece_percent": 44, "daylight_through_a_10_nm_film_percent": 21, "width_of_hyperbolic_range_eV": 0.0, "absorption_of_a_small_sphere_in_water_um2_per_um3": {"400 to 700 nm": 14, "700 to 1350 nm": 4.4}, "mean_interband_ε2_from_800_to_2500_nm": 33}, "structure": {"cell": {"a": 3.022, "b": 3.158, "c": 12.926}, "sites": [["Ta", "2a", 0, 0, 0], ["Mn", "4j", 0.5, 0, 0.1877], ["B", "4i", 0, 0, 0.4289], ["B", "4j", 0.5, 0, 0.3549]], "relaxed_in": "r²SCAN", "starting_structure": "a calculated one from the Materials Project"}, "ground_state": {"method": "r²SCAN", "program": "dft", "energy_above_hull_meV_per_atom": 0, "magnetic_order": "ferromagnetic"}, "notes_on_the_results": {"notes": ["The DFT code found the electrons' ground state again for the spectrum, with its own PAW datasets, at the structure that an earlier build had relaxed. The spectrum's ε₁ includes, at each photon energy, the part from the empty bands above those that are summed, and from the atoms' cores where their datasets allow that.", "The free electrons' plasma energy is 3.96 eV (4.3 along a, 3.8 along b and 3.7 along c). The plasmon is given for light polarised along a, where the crystal conducts best. That polarisation's ε₁ first rises through zero at 0.94 eV, but with an ε₂ of 29 that is too damped to count as a plasmon. The lowest zero that is sharp, or has little loss, is the plasmon at 23.39 eV.", "For light polarised along a, the ε₂ of the transitions between bands is already over 1 at 0.3 eV, the lowest energy that is looked at, so no onset is given. A clear window, in which it stays under 1 just above the plasmon, is looked for only where the plasmon lies under 5 eV.", "At 633 nm, by axis, ε is 3.7 + 23i along a, 4.3 + 26i along b and −2.7 + 25i along c. Depending on the polarisation, it reflects 54% along a, 56% along b and 59% along c, a contrast of 6 points by the unrounded values.", "The absorption of a small sphere of it in water has no strong, clear peak between 0.5 and 5 eV, but rises to 43 μm² per μm³ by 5 eV. The sphere's plasmon needs ε₁ near −3.5 and a small ε₂.", "From 1.60 eV to 3.15 eV, ε₁ is negative for one polarisation and positive for another, and that is the widest of several such stretches. But to count as hyperbolic it has to be larger in size than ε₂ in both, and no such range is 0.05 eV wide. Within that stretch it comes nearest at 2.07 eV, where ε is 3.4 + 23i along a, 2.8 + 26i along b and −3.3 + 22i along c."]}, "run_times": {"this_property": ["r²SCAN single point with independent-particle optics (7 atoms, 1,600 k-points, 38 empty bands, k·p interpolation between the k-points, spin-polarised): 2.7 min on 16 vCPUs (Intel Xeon)."]}}